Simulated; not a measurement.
{"formula": "Ca2InSn3", "space_group": "Cmmm", "property": "Mössbauer parameters", "of": {"nucleus": "119Sn"}, "method": {"name": "r²SCAN", "program": "dft", "known_error": "In our tests its isomer shifts missed 27 measured ones by 0.12 mm/s on average, and its splittings were typically a quarter off, and too large for tin(II)."}, "notes": ["The parameters are for atoms at rest. Velocities are for the γ ray of 23.87 keV. The splitting has the sign of eQVzz, for the excited level's tabulated quadrupole moment Q of −132 mb (Stone, IAEA, INDC(NDS)-0833, 2021). A site's number counts its element's sites in the structure's order.", "The isomer shift is against CaSnO₃ or SnO₂, from the density at the nucleus by a straight line that is fitted to the measured shifts of 27 sites. How well it ranks similar crystals hasn't been tested.", "Spin–orbit coupling is left out, which can move the gradients at and beside In and Sn. In our tests it moved some heavy elements' by next to nothing, and Bi's in Bi₂Se₃ by over half."], "values": {"sites": {"Sn1": {"isomer_shift_mm_per_s": 2.47, "quadrupole_splitting_mm_per_s": -1.52, "Vzz_1e21_V_per_m2": 17.9, "asymmetry": 0.36, "Vzz_axis": "along a"}, "Sn2": {"isomer_shift_mm_per_s": 2.31, "quadrupole_splitting_mm_per_s": 1.75, "Vzz_1e21_V_per_m2": -20.1, "asymmetry": 0.58, "Vzz_axis": "along c"}}, "mean_isomer_shift_mm_per_s": 2.37}, "structure": {"cell": {"a": 4.702, "b": 14.692, "c": 4.68}, "sites": [["Ca", "4i", 0, 0.3455, 0], ["In", "2a", 0, 0, 0], ["Sn", "2c", 0.5, 0, 0.5], ["Sn", "4j", 0, 0.1757, 0.5]], "relaxed_in": "r²SCAN", "starting_structure": "a calculated one, made by putting other elements into a structure from the Materials Project or the Crystallography Open Database and relaxing it with the learned potential PET-OMat"}, "ground_state": {"method": "r²SCAN", "program": "dft", "energy_above_hull_meV_per_atom": 82, "magnetic_order": "none"}, "notes_on_the_results": {"notes": ["By Löwdin's projections, Sn1's valence shell holds 1.51 s and 2.62 p electrons, of which the p orbital along the axis of Vzz holds 0.71 electrons, and the two across it 0.95 each on average; Sn2's valence shell holds 1.50 s and 2.80 p electrons, of which the p orbital along the axis of Vzz holds 1.13 electrons, and the two across it 0.83 each on average. These counts move charge from anions to cations, so they compare only between sites with like neighbours, and to about 0.03 electron. In our tests such counts followed large changes of a gradient, but not always those of about 10%. In a few test crystals an s electron was worth about +3.6 mm/s of shift, and a p electron −0.4."]}, "run_times": {"this_property": ["r²SCAN single point with electric field gradients, 2 runs (6 atoms): 10 s (1,200 k-points) and 16 s (2,496 k-points) on 16 vCPUs (AMD EPYC).", "r²SCAN single point (6 atoms, 576 k-points): 22 s on 4 vCPUs (AMD EPYC).", "Together these used 8.4 vCPU-minutes."]}}